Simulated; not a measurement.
{"property": "capture of carriers at a defect's level", "host": "4H-SiC", "formula": "SiC", "space_group": "P6_3mc", "defect": "vanadium (V, which isn't a vacancy) on a site of Si next to an interstitial H", "symbol": "V_Si–H_i", "level": "(+1/0)", "lies_on": "the quasi-cubic site of Si", "series": ["Capture at the levels of V_Si–H_i in 4H-SiC", "Capture at the (+1/0) level of V_Si in 4H-SiC, alone and with a neighbouring defect", "Capture at the (+1/0) level of H_i in 4H-SiC, alone and with a neighbouring defect"], "method": "Every value is calculated by DFT, and not measured, in our plane-wave PAW DFT code. Each is under its method's name: the screened hybrid HSE06; DD-r²SCAN, which is r²SCAN with a share of 1/ε∞ = 0.151 of unscreened exact exchange; the middle-range hybrid HISS; or plain r²SCAN, whose gap is too narrow. The cell has 160 sites, on r²SCAN's lattice, with a shifted 2×2×2 k-mesh and smooth cutoffs centred on 480 eV (HSE06 and HISS) and 510 eV (DD-r²SCAN and r²SCAN). Each charge's start came from a search of many sites, shapes and spins in r²SCAN and HSE06, on an earlier build. HSE06 relaxed those starts. To find two states that a downhill path joins, one charge's structure is then given the other charge and relaxed. Each method relaxed both states at those spins, and followed each along the line through the minima, with closed shells kept unpolarised. Lower electronic states were searched for at both minima's structures, and not at the other points. The points take a looser SCF tolerance than the default, which moved a test's energy by under 0.2 meV. Where the carrier leaves its orbital on the defect, the difference of the two curves is extended as a straight line. Levels have Kumagai and Oba's correction (Phys. Rev. B 89, 195205), and count from that method's own band edges. The ions beyond the cell are added, as a second vibration that a point charge displaces, to the relaxation energies, Huang–Rhys factors, light, barriers and cross-sections. Cross-sections follow Alkauskas, Yan and Van de Walle (Phys. Rev. B 90, 075202), on each method's anharmonic curves. All take HSE06's electron–phonon coupling with the bands within 26 meV of the edge, uncorrected for the cell's charge, and a point charge's Sommerfeld factor at HSE06's harmonic mean mass. That analysis is by our own code. There is no spin–orbit coupling, dispersion term, vibrational entropy or narrowing of the gap by vibrations.", "lab_check": {"result": "This kind missed most of the marks that were set before it was compared with measurements. Only its levels passed. The figures are HSE06's, mostly for Si, Ge and GaN, and no gate oxide or silicon nitride was checked.", "levels": "Passed in HSE06 and DD-r²SCAN, and missed in the other two. 55 of 57 were found, and missed by 0.13 eV on average (10% of the gap), and by up to 0.67. DD-r²SCAN's missed by 0.13, HISS's by 0.18 and r²SCAN's by 0.28. Differences within a host missed by 0.14 eV, which is 90% of their mean size, though those over 0.2 eV had the right sign in 93% of pairs. The only three in oxides (Ga₂O₃ and ZnO) were all about 0.4 eV too shallow (34 to 71% of their depth). HSE06's gaps of GaN and AlN are 8% too narrow, and the other hybrids' 5 to 16% too wide. Oxides' gaps may be further off.", "relaxation_energies": "Missed. 20 were too large by 0.17 eV on average (53% of the measured mean), as an offset and not a factor, and the other hybrids' were larger still. In GaN about 0.07 eV of that comes from how the measured ones are defined. Changes within a host were good to 28%, and those over 0.1 eV had the right sign in 96% of pairs. Ten phonon energies were 37% too low, largely as they leave out the ions beyond the cell.", "light": "Missed. All 16 energies were too low, by 0.45 eV on average (17%; DD-r²SCAN's missed by 12% and HISS's by 11%) and by up to 1.3 in ZnO, though changes over 0.2 eV within a host all had the right sign. Ten widths in GaN were within 11% on average, but their order was unreliable.", "cross_sections": "Missed badly. 30 of 44 got a value. The 16 that release under three times their relaxation energy were off by a median factor of 10, and by up to 10⁵. The other 14 were off by a median factor of about 6,000, and by up to 10¹⁰ or more, nearly all too low, as were all 7 at attractive centres.", "barriers": "Missed. The cross-sections' own had a value for only 11, which missed by 0.02 eV on average, or as much as their size. Of the 16 classical barriers on the curves, 8 were under 0.1 eV, and the rest were 0.12 to 2.3 eV. So a high barrier or a small cross-section here doesn't show that the real capture is slow."}, "known_error": "A random sample, of 69 levels of 25 defects, was repeated in HSE06 in a cell about twice as large, at one k-point. In gaps over 2 eV the levels moved by 0.3% of the gap on average, the relaxation energies by 1.5% of their mean and the barriers by 5% of theirs. In narrower gaps those were 1.3%, 7% and 27%, the last mostly in a few cases. Cross-sections typically moved under twofold, but at worst by over 10⁵ (in Ge). By the later, fuller set of those repeats, about one in nine distances between the minima, and one in seven Huang–Rhys factors, moved by 10% or more. Searching 26 crossings in all coordinates changed their barriers by about 20% of their mean, and lowered 5 by over 0.1 eV. In a small cell, VASP's HSE06 repeated 172 sums of the two relaxation energies to 0.3% of their mean in the wider gaps, and to 0.5% in the narrower. In one more it ended in another electronic state, and was 55% higher. A barrier that rests on an extended curve is rough. Searching 61 defects again, with three times the random moves, found a lower state at 7 of their 183 stable charges (4%).", "definitions": "Q is the mass-weighted distance along the straight line from the higher charge's minimum (x = 0) to the lower's (x = 1). A charge's relaxation energy is its energy at the other's structure above its own minimum. Its phonon energy is from the cell's curvature along Q about that minimum, and its Huang–Rhys factor counts the phonons in its relaxation. A barrier on the curves is the least classical energy at which the two states meet, with the carrier at its band's edge. Tunnelling or a crossing off the line can make a real activation energy far lower, and a repulsive centre's field adds to it. Marcus's is (released − λ)²/4λ, for the mean relaxation energy λ, where the two are within twofold. A capture is inverted if it releases more than the final charge's relaxation energy. Light's energies are vertical ones, between the level and that band's edge. They're given where they lie in the gap and both charges keep the carrier on the defect, and don't show that it glows. A width is at half height, for a Gaussian. It takes one vibration along the line for all those in the cell, and so is narrower than they would give wherever soft and stiff ones both take part. A cross-section is for direct capture by many phonons alone, into one final structure, and is the coefficient over √(3kT/m), with the density-of-states mass. It leaves out capture through excited or hydrogen-like states, other vibrations, Auger capture and light, so a real one can be far larger. The carrier is taken to be in its band, though many oxides trap holes by themselves. A host's atom between the sites, with an empty site beside it, has sometimes just swung aside by about 1 Å, with its bonds whole. A small v is a vacancy.", "band_gap_eV": {"HSE06": 3.14, "DD-r²SCAN": 3.5, "HISS": 3.68, "r²SCAN": 2.61}, "level_above_valence_band_eV": {"HSE06": 1.25, "DD-r²SCAN": 1.33, "HISS": 1.27, "r²SCAN": 1.05}, "distance_between_the_minima_u½Å": {"HSE06": 2.21, "DD-r²SCAN": 2.08, "HISS": 2.15, "r²SCAN": 1.91}, "longest_move_of_an_atom_Å": {"HSE06": 0.33, "DD-r²SCAN": 0.32, "HISS": 0.38, "r²SCAN": 0.29}, "part_of_each_relaxation_energy_from_ions_beyond_the_cell_eV": 0.09, "states": [{"charge": 1, "net_spin_μB": 1, "structure_in_HSE06": "One H lies between the sites, with 1 C at 1.09 Å. One V lies 0.82 Å from a 4-fold site of Si, with 1 H at 1.85 Å, 4 C at 1.89 to 2.19 Å and 3 Si at 2.56 to 2.62 Å. Those two atoms are 1.85 Å apart.", "relaxation_energy_eV": {"HSE06": 0.5, "DD-r²SCAN": 0.5, "HISS": 0.56, "r²SCAN": 0.44}, "phonon_energy_meV": {"HSE06": 32, "DD-r²SCAN": 33, "HISS": 36, "r²SCAN": 32}, "Huang_Rhys_factor": {"HSE06": 14.0, "DD-r²SCAN": 13.0, "HISS": 14.0, "r²SCAN": 12.0}}, {"charge": 0, "net_spin_μB": 2, "structure_in_HSE06": "One H lies between the sites, with 1 C at 1.11 Å. One V lies 0.53 Å from a 4-fold site of Si, with 1 H at 1.74 Å and 5 C at 1.97 to 2.54 Å. Those two atoms are 1.74 Å apart.", "relaxation_energy_eV": {"HSE06": 0.53, "DD-r²SCAN": 0.52, "HISS": 0.59, "r²SCAN": 0.45}, "phonon_energy_meV": {"HSE06": 29, "DD-r²SCAN": 30, "HISS": 32, "r²SCAN": 30}, "Huang_Rhys_factor": {"HSE06": 16.0, "DD-r²SCAN": 15.0, "HISS": 16.0, "r²SCAN": 13.0}}], "electron_capture": {"reaction": "V_Si–H_i(+1) + e⁻ → V_Si–H_i(0)", "centre": "attractive", "energy_released_eV": {"HSE06": 1.89, "DD-r²SCAN": 2.17, "HISS": 2.42, "r²SCAN": 1.55}, "barrier_rests_on_an_extended_curve_in": "r²SCAN", "barrier_on_the_curves_eV": {"DD-r²SCAN": "not found, as too few points count", "HISS": "not found, as too few points count"}, "Marcus's_barrier_eV": {"HSE06": 0.93, "DD-r²SCAN": 1.36, "HISS": 1.48, "r²SCAN": 0.69}, "emitted_light_eV": {"HSE06": 1.37, "DD-r²SCAN": 1.65, "HISS": 1.83, "r²SCAN": 1.1}, "its_width_at_0_K_eV": {"HSE06": 0.34, "DD-r²SCAN": 0.35, "HISS": 0.36, "r²SCAN": 0.33}, "absorbed_light_that_frees_the_carrier_eV": {"HSE06": 2.4, "DD-r²SCAN": 2.67, "HISS": 2.97, "r²SCAN": 2.0}, "doubts_on_the_cross_section": "In HSE06 the capture releases over three times its relaxation energy, where one vibration gives far too little, and other routes usually take over. An attractive centre often captures much faster through its hydrogen-like states.", "direct_multiphonon_cross_section_at_300_K_cm²": {"HSE06": 6.4e-22, "r²SCAN": 7.9e-20}, "in_HSE06": {"coupling_eV_per_u½Å": 0.028, "coupling_taken_at": "V_Si–H_i(0)", "Sommerfeld_factor_at_300_K": 9.5, "coefficient_at_300_K_cm³_per_s": 1.3e-14, "cross_section_cm²": {"150 K": 4.5e-22, "450 K": 1.4e-21}, "its_activation_energy_near_300_K_eV": 0.03}}, "hole_capture": {"reaction": "V_Si–H_i(0) + h⁺ → V_Si–H_i(+1)", "centre": "neutral", "energy_released_eV": {"HSE06": 1.25, "DD-r²SCAN": 1.33, "HISS": 1.27, "r²SCAN": 1.05}, "barrier_rests_on_an_extended_curve_in": "DD-r²SCAN and HISS", "Marcus's_barrier_eV": {"HSE06": 0.26, "DD-r²SCAN": 0.33, "HISS": 0.21, "r²SCAN": 0.21}, "emitted_light_eV": {"HSE06": 0.74, "DD-r²SCAN": 0.83, "HISS": 0.71, "r²SCAN": 0.61}, "its_width_at_0_K_eV": {"HSE06": 0.32, "DD-r²SCAN": 0.33, "HISS": 0.33, "r²SCAN": 0.32}, "absorbed_light_that_frees_the_carrier_eV": {"HSE06": 1.77, "DD-r²SCAN": 1.85, "HISS": 1.85, "r²SCAN": 1.5}, "direct_multiphonon_cross_section_at_300_K_cm²": {"HSE06": 6.2e-20, "DD-r²SCAN": 1.4e-20, "HISS": 1.2e-19, "r²SCAN": 4.1e-19}, "its_range_among_the_hybrids_in_decades": 0.9, "in_HSE06": {"coupling_eV_per_u½Å": 0.0022, "coupling_taken_at": "V_Si–H_i(+1)", "Sommerfeld_factor_at_300_K": 1.0, "coefficient_at_300_K_cm³_per_s": 5.7e-13, "cross_section_cm²": {"150 K": 4.5e-20, "450 K": 1e-19}, "its_activation_energy_near_300_K_eV": 0.02}}, "agreement_between_methods": {"the_level_lies": {"in the gap's lower half": "HSE06, DD-r²SCAN, HISS and r²SCAN"}, "the_lower_barrier_on_the_curves_is": {"the hole's": "HSE06 and r²SCAN"}, "the_electron's_capture_is": {"inverted": "HSE06, DD-r²SCAN, HISS and r²SCAN"}, "the_hole's_capture_is": {"inverted": "HSE06, DD-r²SCAN, HISS and r²SCAN"}, "range_of_λ_among_the_hybrids_as_percent_of_its_mean": 12}, "atoms_in_HSE06": {"orbital_that_takes_the_carrier": "By Löwdin's projections at x = 0.5 and one k-point, which can make like atoms differ, it has 77% on V1 (mostly d), and 1% on the half of the atoms that is furthest from the defect.", "bonds_and_near_distances_that_change_most_Å_from_+1_to_0": ["C5–V1 2.194 → 2.513", "C1–V1 2.857 → 2.539", "Si3–V1 2.556 → 2.728", "Si4–V1 2.567 → 2.728", "Si5–V1 2.625 → 2.755", "H1–V1 1.851 → 1.742"], "columns": "atom | place at x = 0, in Å from the defect's middle | move to x = 1, in Å | moments at x = 0 and 1, in μB | Bader charges likewise", "nearest_atoms": ["H1 | 0.17 0.10 0.90 | 0.27 0.16 0.08 | 0.01 0.03 | -0.12 -0.07", "V1 | -0.17 -0.10 -0.90 | 0.02 0.02 0.28 | 0.89 1.71 | 1.60 1.49", "C1 | -0.09 -0.04 1.95 | 0.03 0.02 -0.04 | 0.00 0.02 | -2.06 -2.13", "C2 | -0.11 -1.99 -0.76 | -0.01 -0.06 -0.03 | -0.02 0.01 | -2.49 -2.67", "C3 | -1.78 0.91 -0.77 | -0.05 0.02 -0.02 | -0.01 0.01 | -2.51 -2.67", "C4 | 1.53 0.90 -0.78 | 0.04 0.02 0.01 | 0.03 0.01 | -2.56 -2.66", "C5 | -0.11 -0.05 -3.10 | -0.01 -0.01 -0.04 | 0.02 0.01 | -2.71 -2.80", "Si1 | 1.46 -0.96 2.48 | 0.01 -0.01 0.01 | 0.00 0.01 | 2.87 2.86", "Si2 | -0.11 1.76 2.48 | 0.00 0.01 0.01 | 0.00 0.01 | 2.87 2.86", "Si3 | -0.11 -1.95 -2.66 | -0.01 0.03 0.03 | 0.01 0.02 | 2.83 2.86", "Si4 | -1.76 0.90 -2.66 | 0.03 -0.02 0.02 | 0.01 0.02 | 2.83 2.86", "Si5 | 1.53 0.90 -2.63 | -0.04 -0.03 0.02 | 0.03 0.03 | 2.85 2.86"]}, "curves_in_HSE06": {"columns": "x | Q in u½Å | the cell's energy in eV above its own minimum, of V_Si–H_i(+1) | of V_Si–H_i(0). Brackets mark a point that the curve leaves out, as one charge's electrons are changing their state there or before it, and a dash one that wasn't obtained.", "points": ["-1.57 | -3.48 | 2.650 | –", "-1.20 | -2.66 | 1.423 | (2.597)", "-0.86 | -1.91 | 0.648 | 1.696", "-0.53 | -1.17 | 0.208 | 1.066", "0.00 | 0.00 | 0.000 | 0.437", "0.25 | 0.55 | 0.033 | 0.247", "0.50 | 1.11 | 0.120 | 0.112", "0.75 | 1.66 | 0.249 | 0.029", "1.00 | 2.21 | 0.413 | 0.000", "1.56 | 3.44 | 0.927 | 0.167", "2.03 | 4.49 | 1.596 | 0.634", "2.48 | 5.50 | (2.510) | 1.423", "2.95 | 6.52 | – | 2.622"]}, "host_crystal": {"primitive_cell_Å": ["3.0779 0.0000 0.0000", "-1.5390 2.6655 0.0000", "0.0000 0.0000 10.0772"], "supercell_matrix": [[0, 4, 0], [2, -1, -1], [-5, -2, 0]], "nearest_image_Å": 12.3, "means_over_directions_in_r²SCAN": {"optical_permittivity": 6.64, "static_permittivity": 10.0, "mean_longitudinal_optical_phonon_meV": 121}, "masses_of_one_band_and_valley_in_HSE06": {"electron": {"density_of_states": 0.35, "harmonic_mean": 0.34}, "hole": {"density_of_states": 1.6, "harmonic_mean": 0.68}}}, "run_times": ["HSE06 relaxation and search for lower electronic states in our DFT code, 3 runs (161 atoms): 35 to 44 s each on one H100.", "HSE06 in our DFT code: both charges' relaxations, the points of both curves, and the searches for lower electronic states (161 atoms): 371 s on one H100.", "HSE06 relaxation of the perfect supercell, and band edges in the primitive cell, in our DFT code (160 atoms): 14 s on one H200.", "HSE06 electron–phonon couplings with the band edges in our DFT code (161 atoms): 217 s on one H100.", "DD-r²SCAN in our DFT code: both charges' relaxations, the points of both curves, and the searches for lower electronic states (161 atoms): 415 s on one H100.", "DD-r²SCAN relaxation of the perfect supercell, and band edges in the primitive cell, in our DFT code (160 atoms): 15 s on one H200.", "HISS in our DFT code: both charges' relaxations, the points of both curves, and the searches for lower electronic states (161 atoms): 385 s on one H100.", "HISS relaxation of the perfect supercell, and band edges in the primitive cell, in our DFT code (160 atoms): 38 s on one H200.", "r²SCAN in our DFT code: both charges' relaxations, the points of both curves, and the searches for lower electronic states (161 atoms): 1,767 s on 32 vCPUs (AMD EPYC 9755).", "r²SCAN relaxation of the perfect supercell, and band edges in the primitive cell, in our DFT code (160 atoms): 17 s on 32 vCPUs (AMD EPYC)."]}